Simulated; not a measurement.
{"formula": "BaPtCuAl5", "space_group": "Imm2", "property": "Bader charges", "method": {"name": "r²SCAN, with Bader's analysis of the density", "program": "our DFT code", "known_error": "In our tests on over 100 crystals, our DFT code's and VASP's mean charges of an element differed by 0.01 e in the median, and by about 0.3 e at most, in perchlorates, where our DFT code's match a calculation with all the electrons."}, "notes": ["Sites are numbered by element in the order of the structure's list, and are given only where an element's atoms differ by 0.05 e or more.", "A Bader charge is not an oxidation state: in a salt it's usually smaller, and in an alloy it also counts how the atoms share the space.", "Our own script averages the atoms' charges, and gives any maximum of the density on a bond between two like atoms of a non-metal or metalloid to those atoms.", "Electrons between the atoms, as in an electride, count as an atom's unless the density has a maximum there.", "The values leave out spin–orbit coupling."], "structure": {"cell": {"a": 4.165, "b": 7.263, "c": 10.213}, "sites": [["Ba", "2a", 0, 0, 0], ["Pt", "2b", 0, 0.5, 0.2253], ["Cu", "2b", 0, 0.5, 0.7613], ["Al", "2b", 0, 0.5, 0.99], ["Al", "4d", 0, 0.1865, 0.338], ["Al", "4d", 0, 0.1877, 0.659]], "relaxed_in": "r²SCAN", "starting_structure": "a calculated one from the Open Quantum Materials Database"}, "values": {"mean_charges_e": {"Ba": 1.17, "Pt": -4.2, "Cu": -2.6, "Al": 1.13}, "charges_of_unlike_sites_e": {"Al1": 1.23, "Al2": 0.95, "Al3": 1.25}, "mean_basin_volumes_Å3": {"Ba": 25.4, "Pt": 38.5, "Cu": 27.0, "Al": 12.7}}, "ground_state": {"method": "r²SCAN", "program": "our DFT code", "energy_above_hull_meV_per_atom": 2, "magnetic_order": "none"}, "run_times": {"this_property": ["Our DFT code, r²SCAN single point with Bader charges (8 atoms, 576 k-points): 38 s on 4 vCPUs (AMD EPYC)."]}}